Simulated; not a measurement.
{"what": "Modifying a surface, as before an etch: H replaced by F, on Si₀.₅Ge₀.₅(100)-(2×1), with one H on each dimer atom", "coverage": "8 exchanges in the cell, which is 6.5 per nm², or 1 for each (1×1) cell of the unreconstructed face", "series": "The coverage changes, through 1, 2, 4, 6 and 8 in the cell.", "method": "Plane-wave PAW DFT in our DFT code, with a smooth cutoff centred on 570 eV, a Γ-centred 3×3 mesh, a dipole correction, and Gaussian smearing of 0.02 eV, extrapolated to zero. Slabs and gases were relaxed in r²SCAN+rVV10. RPBE, rev-vdW-DF2 and HSE06 are single points on the r²SCAN+rVV10 structures and lattice, and of those only rev-vdW-DF2 has dispersion. The cell keeps the untreated lattice, so a modified layer can be strained. Energies have no zero-point, thermal or spin–orbit terms, and none is a barrier. Each slab's energy had a search for lower electronic states, spin-polarised ones included (a lighter one in HSE06). Each gas is the lowest of a few shapes, in each functional's own lowest spin, which needn't be the measured ground state.", "starting_surface": "Ge₂₈H₂₄Si₂₈, over 122.5 Å². The slab was cut from the bulk crystal, with 7 atomic layers and an H-capped back. The lowest 2 layers and their H are held. The alloy is one random arrangement, with each layer half Ge and every dimer Si–Ge, whereas Ge gathers at a real face.", "search": "Basin hopping with short anneals, on the learned potentials PET-MAD-XS and PET-MAD-S (1.6), which have no spin, tried 8,813 structures, with the added atoms on the surface, in its bonds and beneath it. From the lowest, 400 more were tried on another learned potential. The lowest structures from other starting surfaces, at a neighbouring coverage (after a further search) and with other added elements were also tried here, first on a learned potential. The structure shown was missed by this coverage's own search, and taken from another calculation of the same atoms. The surface's own atoms could move, but none was added or lost beyond the exchange, which fixes only the net composition. A structure didn't count if a molecule had come off (but for a hydride that hydrogen bonds hold), if two like added atoms had bonded, if one lay among the held atoms, or if it stood over 6 Å above the starting top. In a rebuilt layer Si and Ge could change places, so its mean, and its step from a plain overlayer, can include that gain. DFT calculated 21 of them and relaxed 17, with PET-MAD-S choosing the optimiser's steps. The lowest in this cell needn't be the real surface's form, nor one that it can reach.", "known_errors": "This kind's check against measurements passed for structures, and missed for energies and levels. In r²SCAN+rVV10, 25 bond lengths of adatoms on metals, Si and Ge were off by a mean 1.3% (0.03 Å), and the commonest site was right in all 30 layers, though for I on Ni(100) the lowest structure was a rebuilt one, and not the measured overlayer. It overbound H, O, Cl and I on metals by a mean 12% of the bond to the free atom (0.41 eV in 14 cases, against a mark of 8%), and by 28% in the four with a halogen. On those 14, rev-vdW-DF2 erred by 12% and RPBE by 5%. They take the lowest calculated coverage, which can be below the measured one. In r²SCAN+rVV10, eight changes of a work function, ionisation energy or electron affinity were off by a mean 38% (0.51 eV, against a mark of 25%), and 11 of 12 measured signs were right. The largest error was 87% (2.6 eV), for O on diamond, where the search found a rebuilt layer that the real surface needn't have. No binding energy was checked on a semiconductor. Against nine measured enthalpies of reactions among main-group gases, the bare electronic energies were off by a mean 2% (0.16 eV) in r²SCAN+rVV10, 8% in RPBE, 5% in rev-vdW-DF2 and 2% in HSE06. Against four of tungsten's fluorides, which also lack spin–orbit coupling, r²SCAN+rVV10 overbound by a mean 7% (0.9 eV). Removal energies haven't been checked against measurements, and aren't etch rates. They can jump by several eV between coverages, with how well the hole heals. Of about 1,600 whose remaining atoms another calculation also reached, a fifth were over 10% lower with the rest in its lowest known form. RPBE's removal energies can be far below the others'. In one test each on Si, TiN and HfO₂, relaxing the slabs in RPBE at its own volume raised them by 1, 5 and 19% (up to 0.65 eV), which closed under a fifth of that difference. A second search, twice as hard and from another seed, ended over 0.05 eV a cell above or below the first in 3 of 78 plain overlayers, and in 33 of 76 rebuilt layers. Those 33 differed by a median 3% of the mean reaction energy (0.04 eV), and four by over 10%. On the same structures and one k-point, VASP differed from our DFT code by a mean 0.7% in both 173 reaction energies (0.01 eV) and 100 removal energies (0.03 eV). Lower structures can still have been missed. A rebuilt layer's shift of levels depends on the structure that its search ended in, which all the methods share. In 76 such layers a second search moved it by a mean 22% (0.24 eV) in r²SCAN+rVV10, and by up to 2 eV, with a change of sign. It moved 78 plain overlayers' shifts by a mean 4%, and seven of those by 0.05 to 0.5 eV.", "lowest_structure_in_r²SCAN+rVV10": "Back bonds broken in the cell, besides those of the atoms that were exchanged: 12. Added atoms that lie beneath a neighbour: 0. Atoms other than H, N, O, S and halogens that lie over 1.2 Å from the starting places that they best match: 2 Ge (up to 5.2 Å) and 3 Si (up to 4.8 Å; 1 lifted by over 1.5 Å, and at most 2.1). New bonds among the surface's own atoms: 4 Ge–Ge, 3 Si–Si and 3 Ge–Si.", "reaction_energies_eV (negative is downhill)": [{"reaction": "H(surface) + HF(g) → F(surface) + H₂(g)", "mean_from_the_starting_surface": {"r²SCAN+rVV10": -0.91, "RPBE": -0.81, "rev-vdW-DF2": -0.94, "HSE06": -0.7}, "methods_on_its_sign": "they agree", "mean_from_6_to_8_in_the_cell": {"r²SCAN+rVV10": -0.99, "RPBE": -0.8, "rev-vdW-DF2": -0.94, "HSE06": -0.78}}, {"reaction": "H(surface) + 1/2 F₂(g) → F(surface) + 1/2 H₂(g)", "mean_from_the_starting_surface": {"r²SCAN+rVV10": -3.72, "RPBE": -3.51, "rev-vdW-DF2": -3.65, "HSE06": -3.61}, "methods_on_its_sign": "they agree"}], "taking_off_an_atom": {"about": "The energy to take one atom of the surface into the gas, alone or with ligands from within 5 Å. PET-MAD-S ranked up to 12 unlike atoms that have enough within that reach, mostly with only their own and the nearest others, and DFT relaxed what the easiest of those left behind. That had no further search, so each value is an upper bound on its reaction's energy in this cell. A lone atom was taken from a modified site. Bonds and moves are net changes, since a like atom can drop into the hole. Only these products were tried.", "from_this_surface": [{"leaves_as": "SiF₃(g)", "its_unpaired_electrons_in_r²SCAN+rVV10": 1, "energy_eV": {"r²SCAN+rVV10": 2.98, "RPBE": 2.45, "rev-vdW-DF2": 2.85, "HSE06": 2.83}, "methods_on_the_sign": "they agree", "bonds_cut": {"Ge–Si": 1}, "its_ligands": "It had 3 of its 3 ligands already.", "atoms_tried": 6, "largest_move_of_the_rest_Å": 0.05}, {"leaves_as": "SiF₄(g)", "its_unpaired_electrons_in_r²SCAN+rVV10": 0, "energy_eV": {"r²SCAN+rVV10": 1.7, "RPBE": 1.31, "rev-vdW-DF2": 1.68, "HSE06": 1.55}, "methods_on_the_sign": "they agree", "bonds_cut": {"Ge–Si": 1, "Si–F": 1}, "its_ligands": "It had 3 of its 4 ligands, and took 1 from other atoms.", "atoms_tried": 6, "largest_move_of_the_rest_Å": 0.07}, {"leaves_as": "GeF₄(g)", "its_unpaired_electrons_in_r²SCAN+rVV10": 0, "energy_eV": {"r²SCAN+rVV10": 6.19, "RPBE": 5.21, "rev-vdW-DF2": 5.85, "HSE06": 5.86}, "methods_on_the_sign": "they agree", "bonds_cut": {"Ge–Ge": 1, "Ge–Si": 3, "Si–F": 4}, "net_bonds_gained_by_the_rest": {"Ge–Si": 1, "Si–Si": 2}, "its_ligands": "It had none of its 4 ligands, and took 4 from other atoms.", "atoms_tried": 3, "largest_move_of_the_rest_Å": 2.34}], "from_the_starting_surface": [{"leaves_as": "SiH(g)", "its_unpaired_electrons_in_r²SCAN+rVV10": 1, "energy_eV": {"r²SCAN+rVV10": 6.18, "RPBE": 5.19, "rev-vdW-DF2": 5.57, "HSE06": 5.98}, "methods_on_the_sign": "they agree", "bonds_cut": {"Ge–Si": 2, "Si–Si": 1, "Si–H": 1, "Ge–H": 1}, "net_bonds_gained_by_the_rest": {"Si–H": 1}, "its_ligands": "It had 1 of its 1 ligand, but by the net change it left 1 of those behind, and took 1 from other atoms.", "atoms_tried": 10, "largest_move_of_the_rest_Å": 1.93}, {"leaves_as": "GeH(g)", "its_unpaired_electrons_in_r²SCAN+rVV10": 1, "energy_eV": {"r²SCAN+rVV10": 5.93, "RPBE": 4.78, "rev-vdW-DF2": 5.34, "HSE06": 5.79}, "methods_on_the_sign": "they agree", "bonds_cut": {"Ge–Ge": 2, "Ge–Si": 1}, "its_ligands": "It had 1 of its 1 ligand already.", "atoms_tried": 10, "largest_move_of_the_rest_Å": 1.14, "with_the_rest_in_its_lowest_known_form": {"about": "Another calculation reached a lower structure of the remaining atoms, from another starting surface on the same held atoms. Getting there from this one may take several hops, which weren't calculated.", "energy_eV": {"r²SCAN+rVV10": 5.74, "RPBE": 4.57, "rev-vdW-DF2": 5.11, "HSE06": 5.59}}}]}, "the_modified_layer": {"about": "All in r²SCAN+rVV10, as means over each group. For the surface's own atoms, two numbers are the values before and after the modification. Bonds are judged by distance. A back bond joins two of the starting surface's atoms, other than H and terminal groups, and counts as broken once it's 25% longer or another atom has gone into it. ICOHP (more negative for a stronger covalent bond, and not a bond energy) and the bond order ICOBI come from our DFT code's own, still provisional projection, and compare only between bonds of the same elements. Bader's charges are left out where their basins are in doubt. Löwdin's depend on the projection, and show only trends.", "added_atoms": [{"atoms": "8 F, bonded to 1 Si", "height_over_those_Å": 1.0, "Bader_charge_e": -0.87, "Löwdin_charge_e": -0.46, "F–Si": {"length_Å": 1.591, "ICOHP_eV": -8.43, "ICOBI": 0.68}}], "lowest_and_highest_added_atom_over_the_starting_top_Å": [-0.58, 1.6], "mean_distance_to_the_nearest_like_added_atom_Å": {"F": 2.78}, "the_surface's_atoms": [{"atoms": "3 Si, bonded to 1 F of the added atoms", "rise_Å": -0.02, "Bader_charge_e": [0.86, 1.0], "change_of_Löwdin_charge_e": 0.53, "back_bonds_an_atom": {"before": 3.0, "kept": 1.7, "broken": 1.3, "new": {"Si": 1.0, "Ge": 0.3}}, "kept_back_bonds": {"to": "Ge, Si", "length_Å": [2.385, 2.44], "ICOHP_eV": [-5.41, -5.23], "ICOBI": [0.929, 0.862]}}, {"atoms": "1 Si, bonded to 2 F of the added atoms", "rise_Å": 1.24, "Bader_charge_e": [0.26, null], "change_of_Löwdin_charge_e": 1.17, "back_bonds_an_atom": {"before": 4.0, "kept": 1.0, "broken": 3.0, "new": {"Si": 1.0}}, "kept_back_bonds": {"to": "Ge", "length_Å": [2.399, 2.374], "ICOHP_eV": [-5.38, -5.8], "ICOBI": [0.925, 0.849]}}, {"atoms": "1 lifted Si, bonded to 3 F of the added atoms", "rise_Å": 2.15, "Bader_charge_e": [0.85, 2.62], "change_of_Löwdin_charge_e": 1.55, "back_bonds_an_atom": {"before": 3.0, "kept": 0.0, "broken": 3.0, "new": {"Ge": 1.0}}}], "broken_back_bonds_in_the_cell": 12}, "levels_eV": {"about": "The edges are the highest filled and lowest empty levels on the mesh, from the vacuum over the top face. The whole slab's are often states of its untreated back, so the upper half's take only levels with a third or more of their weight above about the starting slab's middle, and can jump by 1 eV or more as a level crosses that share. They are a thin slab's, which may be surface states, and aren't the bulk's ionisation energy or electron affinity.", "edges": {"r²SCAN+rVV10": {"before": {"whole_slab": [-5.04, -3.58], "upper_half": [-5.04, -3.58]}, "after": {"whole_slab": [-6.17, -5.57], "upper_half": [-6.17, -5.57]}}, "HSE06": {"before": {"whole_slab": [-5.24, -3.4], "upper_half": [-5.24, -3.4]}, "after": {"whole_slab": [-6.38, -5.51], "upper_half": [-6.38, -5.51]}}}, "rise_of_the_vacuum_level_over_the_held_atoms'_potential": {"r²SCAN+rVV10": 1.21, "RPBE": 1.1, "rev-vdW-DF2": 1.14, "HSE06": 1.27}}, "other_structures": {"others_that_r²SCAN+rVV10_relaxed_to_within_0.01_to_0.2_eV_a_cell": 0, "some_with_other_sites_or_bonds (which needn't be the next lowest)": [{"r²SCAN+rVV10_energy_above_this_one_eV_a_cell": 0.87, "added_atoms": "8 F bonded to 1 Si. Broken bonds of the surface's own: 6. New ones: 5."}, {"r²SCAN+rVV10_energy_above_this_one_eV_a_cell": 2.26, "added_atoms": "4 F bonded to 1 Ge; 4 F bonded to 1 Si. Broken bonds of the surface's own: 0."}]}, "structure": {"about": "Relaxed in r²SCAN+rVV10, in Cartesian Å, and without its 55 deepest atoms.", "cell": [[11.067, 0.0, 0.0], [0.0, 11.067, 0.0], [0.0, 0.0, 30.0]], "added": ["F 2.32 1.50 14.21", "F 3.43 3.77 13.98", "F 1.05 3.43 13.14", "F 5.29 0.09 12.64", "F 2.56 8.42 12.59", "F 0.21 11.00 12.57", "F 9.12 7.39 12.18", "F 7.32 9.20 12.03"], "others": ["Si 2.47 2.74 13.26", "Ge 5.99 5.23 11.49", "Si 8.26 8.25 11.15", "Si 4.95 0.46 11.12", "Ge 3.25 2.21 11.11", "Si 2.13 8.72 11.08", "Si 0.53 10.57 11.06", "Ge 7.82 3.71 10.74", "Ge 4.29 4.14 9.99", "Ge 6.89 1.47 9.98", "Ge 10.05 4.58 9.93", "Ge 9.72 9.66 9.91", "Ge 1.11 6.76 9.90", "Si 6.90 6.85 9.87", "Si 4.02 9.68 9.87", "Si 1.46 1.29 9.81", "Si 5.50 8.30 8.62"]}, "beyond_DFT": {"method": "The RPA is exact exchange and the random-phase approximation's correlation on PBEsol's orbitals, in our DFT code, as single points without spin on the r²SCAN+rVV10 structures, and rSE adds renormalised single excitations. The slabs have one shifted k-point, or 2×2 where that needed a large correction, and 10 Å or more of vacuum, and the response a cutoff of 200 eV, with our DFT code's own corrections for the mesh and that cutoff. A 2×2 mesh moved three such energies by at most 2%, and six with large corrections by 1 to 22% (about 0.02 eV at most). 400 eV moved three on Si(100) by about 1%. These values haven't been checked against measurements.", "k_mesh": "1×1", "reaction": "H(surface) + HF(g) → F(surface) + H₂(g)", "mean_from_the_starting_surface_eV": {"RPA": -0.85, "RPA+rSE": -0.99}}, "run_times": ["r²SCAN+rVV10 relaxation of the starting surface in our DFT code, with other functionals' single points (80 atoms): 508 s on 16 vCPUs (AMD EPYC).", "r²SCAN+rVV10 relaxations of a gas in our DFT code, with other functionals' single points, 8 runs (2 to 5 atoms): 29 to 1,851 s each on 8 vCPUs (AMD EPYC).", "relaxations with the treatment undone, on the learned potential PET-MAD-S (1.6): 68 s on 16 vCPUs (AMD EPYC 9755).", "r²SCAN+rVV10 relaxations of the surfaces that products leave behind, in our DFT code, with other functionals' single points, 3 runs (75 to 78 atoms): 1,415 to 9,413 s each on 16 vCPUs (AMD EPYC, Intel Xeon 6975P-C).", "HSE06 single points in our DFT code, from r²SCAN+rVV10's states (80 atoms): 94 s on one H200.", "HSE06 single points in our DFT code, from r²SCAN+rVV10's states, 2 runs (75 to 78 atoms): 52 to 126 s each on one H100.", "basin hopping on the learned potentials PET-MAD-XS and PET-MAD-S (1.6), 3 runs (80 atoms): 1,204 to 1,810 s each on 16 vCPUs (AMD EPYC, Intel Xeon).", "random changes to structures, with no calculation, 2 runs: 5 to 6 s each on 4 vCPUs (AMD EPYC, Intel Xeon).", "relaxations with a learned potential, and not DFT, 7 runs (80 atoms): 1 to 27 s each on one shared H100.", "r²SCAN+rVV10 relaxations of a coverage's candidates in our DFT code, with other functionals' single points, 2 runs (80 atoms): 1,290 to 4,371 s each on 16 vCPUs (AMD EPYC, AMD EPYC 9755).", "a look for atoms to remove, on the learned potential PET-MAD-S (1.6): 41 s on 16 vCPUs (Intel Xeon).", "the RPA on PBEsol's orbitals, in our DFT code, 3 runs (2 to 80 atoms): 11 to 68 s each on one H100.", "the RPA on PBEsol's orbitals, in our DFT code (2 atoms): 10 s on one H200."]}